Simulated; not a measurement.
{"material": "amorphous SiO₂/largely crystalline HfO₂ with an oxide layer of 75% Nb and 25% Ca", "family": "dipole layers between amorphous silica and largely crystalline hafnia", "design": {"dopant": "Ca", "codopant": "Nb", "share": 75}, "added_cations_1e14_per_cm2": {"Ca": 1.81, "Nb": 5.44}, "method": "Learned potentials made this structure. NEP89 quenched the two films, and PET-MAD relaxed them, and then, with every mass set to 25 u, melted the middle of the stack at 5000 K, held it at 3200 K for 4.5 ps, cooled it to 1400 K in 9 ps and then to 100 K, and relaxed it. r²SCAN at 500 eV (PAW, Γ point, dipole correction) then relaxed it for up to 12 steps, towards 0.12 eV/Å. Atoms tagged 0 stayed where the potentials put them, and those tagged 2 moved as one body. The undoped stacks' and crystalline oxides' values were calculated beforehand in the DFT code, with the same PAW files. A threshold shift is the vacuum step of a blank, which is the same stack with a layer of HfO₂, less this stack's.", "check_against_measurements": "This method missed its check: for six elements, differences between mean shifts were 0.32 V off, where 0.25 was allowed and predicting no change gives 0.44. That supports a large change's direction, and not its size. The other quantities are unchecked. No measured shift was compared for Ca. No measured shift was compared for Nb.", "limits": "There is no silicon channel, gate metal or fixed charge, and the layer was put at the interface by hand. The potentials have no explicit long-range electrostatics. PET-MAD's energies favour large dipoles more than r²SCAN's do, so it probably exaggerates differences between layers. The slab's free faces can set its gap. The melt's height is fixed by an assumed volume for each oxide, which the added thickness mostly repeats.", "note": "This is one small glass. Its step scatters from glass to glass by 0.6 to 1.2 V, depending on the layer, so only the mean of many is a prediction. A state's shares are as the DFT code divides it among the atoms, and another division would give other shares.", "zero_of_the_shifts": "The blank only adds HfO₂ to HfO₂, which should shift nothing, yet its vacuum step lies 0.26 ± 0.05 V from that of the stack with no layer, for an unknown cause. So the zero of these shifts is unsure by about that much, and those from the blank were mostly more negative than the measured ones.", "threshold_shift_of_all_cells_V": {"mean": -0.289, "standard_error": 0.073, "cells": 126, "mean_from_the_stack_with_no_layer": -0.029}, "r2SCAN": {"vacuum_step_hafnia_less_silica_eV": -1.525, "slab_gap_eV": 3.323, "highest_filled_state_shares": {"O": 0.96, "Si": 0.0, "Hf": 0.02, "Ca": 0.0, "Nb": 0.02}, "lowest_empty_state_shares": {"O": 0.31, "Si": 0.01, "Hf": 0.03, "Ca": 0.0, "Nb": 0.65}, "threshold_shift_V": -0.252, "largest_force_left_eV_per_angstrom": 0.116, "dopants": {"Ca": {"effective_coordination_number": 4.67, "oxygen_bond_angstrom": 2.353, "share_of_its_oxygens_on_Si": 0.44, "share_of_its_oxygens_on_Hf": 0.33}, "Nb": {"effective_coordination_number": 4.52, "oxygen_bond_angstrom": 1.919, "share_of_its_oxygens_on_Si": 0.25, "share_of_its_oxygens_on_Hf": 0.46}}, "Si_O_Si_bridges": 43, "oxygens_on_one_Si": 10, "O_O_bonds": 0}, "structure_from_the_learned_potentials": {"cell_angstrom": [10.5, 10.5, 30.0], "elements": "O O Si O Si Si Si O O O O Si O O O O O O O Si O Si O Si O Si Si O O Si O Si O O O O O Si O O Si O Si Si O O Si O O O O Si Si O O O Si O Si O O O O O O O O Si O Si Si O O O O O Hf O O Hf Hf Hf O O Hf O O O O O Hf O O Hf Hf Hf Hf O O O O O Hf O Hf O O O Hf O O O O O O O Hf Hf Hf Hf Hf O Hf Hf O O O O O O Hf O O Hf O O O Hf O O Hf O O O O O O O Ca O O O O Nb Nb O O O Nb O Ca O O Nb Nb O O Nb O", "tags": "1010111001001001011010101001001001000011101110100000010011100111011000101121211111112112222112121211112112212112222211111121211111112111122111111111111111111111111111111", "positions_angstrom": [[3.689, 1.338, 10.096], [4.858, 1.587, 7.72], [4.819, 6.621, 9.632], [4.294, 5.002, 6.798], [0.549, 2.871, 11.487], [4.729, 1.68, 11.315], [1.292, 5.958, 13.315], [9.667, 4.363, 6.202], [8.791, 8.791, 8.346], [1.971, 3.543, 11.142], [9.619, 6.216, 7.866], [8.195, 3.984, 6.823], [3.865, 5.52, 10.374], [8.882, 0.385, 5.251], [7.023, 5.058, 6.467], [10.312, 3.155, 10.039], [2.601, 3.229, 5.986], [4.487, 0.746, 12.608], [7.874, 2.95, 10.845], [2.325, 1.642, 6.087], [1.741, 7.343, 14.027], [7.65, 1.052, 6.097], [5.386, 0.971, 18.658], [9.894, 7.629, 8.602], [6.113, 9.071, 12.771], [5.708, 5.776, 7.055], [1.197, 8.036, 6.326], [10.06, 3.403, 12.668], [0.794, 8.129, 7.924], [0.125, 5.529, 6.772], [5.611, 7.453, 10.774], [8.999, 10.402, 8.352], [2.305, 1.253, 7.69], [2.659, 5.365, 12.654], [0.942, 1.291, 5.345], [7.701, 0.554, 7.649], [5.988, 5.991, 8.643], [3.509, 1.893, 8.597], [8.147, 7.634, 11.703], [6.435, 6.466, 13.214], [3.29, 4.421, 11.441], [0.524, 9.231, 5.474], [6.537, 7.621, 12.123], [5.117, 10.101, 13.558], [0.684, 1.343, 12.079], [8.339, 3.732, 8.42], [0.872, 3.904, 15.601], [3.242, 3.494, 8.607], [4.696, 9.592, 7.163], [5.389, 7.23, 6.393], [7.774, 2.646, 6.044], [4.857, 0.524, 6.462], [4.173, 8.086, 7.071], [8.772, 5.307, 10.678], [3.883, 7.493, 8.565], [3.593, 0.827, 5.478], [8.855, 3.843, 9.935], [3.829, 9.224, 14.089], [9.39, 6.705, 11.269], [1.544, 5.079, 7.432], [6.196, 0.616, 5.564], [10.036, 10.277, 14.419], [4.46, 3.28, 11.651], [10.227, 7.474, 10.152], [0.556, 6.672, 5.706], [8.772, 0.514, 9.872], [9.637, 8.701, 18.083], [10.387, 0.167, 5.831], [2.803, 8.039, 6.21], [2.924, 4.26, 7.202], [7.8, 1.319, 10.938], [10.269, 0.291, 7.442], [7.446, 2.783, 20.268], [8.391, 0.979, 21.907], [6.099, 4.471, 22.925], [1.906, 9.556, 18.83], [1.824, 6.218, 23.902], [5.089, 6.252, 21.392], [7.527, 6.2, 20.263], [1.046, 9.74, 20.518], [3.814, 10.034, 18.802], [2.819, 2.011, 16.479], [4.426, 3.259, 17.466], [8.547, 7.914, 21.966], [9.509, 0.969, 23.68], [9.772, 2.73, 18.892], [7.743, 5.278, 15.475], [6.097, 0.971, 22.932], [8.295, 2.719, 24.026], [3.154, 7.969, 23.863], [6.987, 6.223, 22.307], [9.507, 9.795, 20.208], [9.586, 7.31, 15.898], [1.824, 9.715, 23.906], [4.129, 7.998, 22.028], [6.988, 2.72, 22.307], [1.729, 2.688, 20.054], [8.293, 6.213, 24.022], [2.176, 6.2, 18.325], [7.406, 7.012, 17.63], [7.06, 8.824, 20.201], [1.109, 2.338, 15.182], [9.511, 4.469, 23.667], [5.811, 0.113, 14.906], [3.674, 5.327, 17.342], [3.15, 0.967, 23.853], [0.072, 2.711, 22.964], [6.416, 3.323, 13.666], [6.987, 9.721, 22.31], [8.521, 4.449, 21.896], [2.592, 6.31, 21.957], [8.293, 9.715, 24.033], [0.072, 6.216, 22.966], [0.071, 9.715, 22.975], [6.097, 7.971, 22.934], [0.784, 4.464, 24.74], [4.051, 4.496, 21.96], [4.11, 1.064, 22.049], [6.141, 2.798, 18.489], [8.91, 4.436, 19.81], [1.515, 6.002, 20.1], [1.95, 2.223, 18.211], [9.509, 7.969, 23.676], [8.946, 7.844, 19.855], [3.152, 4.471, 23.852], [0.464, 7.723, 20.536], [0.447, 1.222, 20.666], [2.471, 9.529, 22.009], [7.792, 1.181, 18.204], [2.262, 4.185, 16.356], [6.249, 0.065, 16.854], [5.008, 9.8, 21.642], [0.784, 0.969, 24.749], [5.875, 7.404, 19.167], [4.1, 8.203, 19.88], [5.482, 8.924, 17.763], [2.607, 2.718, 22.066], [1.823, 2.716, 23.9], [0.783, 7.963, 24.747], [5.2, 5.638, 18.551], [8.979, 1.178, 19.925], [3.013, 4.396, 20.183], [6.693, 2.307, 16.485], [5.07, 2.765, 21.387], [1.262, 9.208, 16.129], [4.02, 2.43, 14.87], [4.925, 5.113, 15.604], [0.421, 4.353, 20.435], [6.077, 6.996, 15.36], [8.376, 0.939, 12.417], [8.892, 2.316, 14.971], [3.674, 7.242, 16.27], [7.823, 4.09, 18.011], [9.734, 9.272, 16.391], [2.644, 8.39, 15.276], [6.194, 1.158, 10.789], [10.46, 6.307, 12.419], [10.053, 4.096, 16.573], [8.93, 2.347, 16.904], [9.94, 0.832, 16.946], [8.141, 4.578, 13.281], [9.682, 6.043, 18.805], [3.153, 0.918, 20.254], [5.533, 3.381, 15.196], [9.86, 1.337, 13.553], [7.889, 9.605, 16.221], [3.668, 0.194, 16.83], [8.727, 5.938, 16.869], [0.683, 5.009, 14.454]]}, "structure_after_r2SCAN": {"cell_angstrom": [10.5, 10.5, 30.0], "elements": "O O Si O Si Si Si O O O O Si O O O O O O O Si O Si O Si O Si Si O O Si O Si O O O O O Si O O Si O Si Si O O Si O O O O Si Si O O O Si O Si O O O O O O O O Si O Si Si O O O O O Hf O O Hf Hf Hf O O Hf O O O O O Hf O O Hf Hf Hf Hf O O O O O Hf O Hf O O O Hf O O O O O O O Hf Hf Hf Hf Hf O Hf Hf O O O O O O Hf O O Hf O O O Hf O O Hf O O O O O O O Ca O O O O Nb Nb O O O Nb O Ca O O Nb Nb O O Nb O", "tags": "1010111001001001011010101001001001000011101110100000010011100111011000101121211111112112222112121211112112212112222211111121211111112111122111111111111111111111111111111", "positions_angstrom": [[3.676, 1.274, 10.065], [4.858, 1.587, 7.72], [4.826, 6.611, 9.625], [4.294, 5.002, 6.798], [0.582, 2.799, 11.424], [4.746, 1.573, 11.265], [1.43, 5.891, 13.306], [9.667, 4.363, 6.202], [8.791, 8.791, 8.346], [1.984, 3.528, 11.12], [9.619, 6.216, 7.866], [8.195, 3.984, 6.823], [3.917, 5.467, 10.349], [8.882, 0.385, 5.251], [7.023, 5.058, 6.467], [10.347, 3.07, 9.972], [2.601, 3.229, 5.986], [4.52, 0.525, 12.475], [7.907, 2.926, 10.843], [2.325, 1.642, 6.087], [1.893, 7.225, 14.077], [7.65, 1.052, 6.097], [5.325, 0.618, 18.373], [9.894, 7.629, 8.602], [6.264, 8.943, 12.766], [5.708, 5.776, 7.055], [1.197, 8.036, 6.326], [10.076, 3.283, 12.607], [0.794, 8.129, 7.924], [0.125, 5.529, 6.772], [5.653, 7.437, 10.745], [8.999, 10.402, 8.352], [2.305, 1.253, 7.69], [2.799, 5.293, 12.649], [0.942, 1.291, 5.345], [7.701, 0.554, 7.649], [5.988, 5.991, 8.643], [3.509, 1.893, 8.597], [8.228, 7.5, 11.746], [6.423, 6.261, 13.074], [3.34, 4.359, 11.408], [0.524, 9.231, 5.474], [6.605, 7.495, 12.082], [5.187, 9.937, 13.472], [0.732, 1.247, 11.949], [8.339, 3.732, 8.42], [0.867, 3.635, 15.403], [3.242, 3.494, 8.607], [4.696, 9.592, 7.163], [5.389, 7.23, 6.393], [7.774, 2.646, 6.044], [4.857, 0.524, 6.462], [4.173, 8.086, 7.071], [8.882, 5.236, 10.682], [3.883, 7.493, 8.565], [3.593, 0.827, 5.478], [8.906, 3.79, 9.914], [3.995, 8.95, 14.017], [9.503, 6.633, 11.285], [1.544, 5.079, 7.432], [6.196, 0.616, 5.564], [10.071, 10.057, 14.222], [4.472, 3.175, 11.608], [10.248, 7.455, 10.142], [0.556, 6.672, 5.706], [8.808, 0.517, 9.855], [9.679, 8.35, 17.838], [10.387, 0.167, 5.831], [2.803, 8.039, 6.21], [2.924, 4.26, 7.202], [7.814, 1.286, 10.913], [10.269, 0.291, 7.442], [7.452, 2.374, 20.033], [8.38, 0.564, 21.652], [6.091, 4.054, 22.666], [1.934, 9.122, 18.648], [1.816, 5.8, 23.642], [5.09, 5.836, 21.119], [7.527, 5.77, 20.023], [1.014, 9.316, 20.299], [3.836, 9.609, 18.591], [2.738, 1.582, 16.24], [4.36, 2.806, 17.183], [8.542, 7.5, 21.705], [9.501, 0.552, 23.42], [9.782, 2.353, 18.658], [7.794, 5.049, 15.291], [6.09, 0.554, 22.673], [8.287, 2.301, 23.767], [3.146, 7.552, 23.604], [6.979, 5.806, 22.047], [9.466, 9.393, 19.965], [9.669, 7.02, 15.635], [1.816, 9.298, 23.646], [4.132, 7.586, 21.773], [6.98, 2.303, 22.048], [1.737, 2.258, 19.817], [8.285, 5.796, 23.763], [2.188, 5.82, 18.1], [7.523, 6.691, 17.522], [7.025, 8.384, 19.972], [1.019, 2.066, 14.924], [9.503, 4.052, 23.407], [5.811, 0.105, 14.794], [3.669, 4.921, 17.129], [3.142, 0.55, 23.593], [0.065, 2.294, 22.704], [6.392, 2.949, 13.515], [6.98, 9.304, 22.051], [8.51, 4.031, 21.65], [2.587, 5.881, 21.69], [8.285, 9.298, 23.773], [0.064, 5.799, 22.707], [0.064, 9.298, 22.716], [6.089, 7.554, 22.674], [0.776, 4.047, 24.48], [4.036, 4.085, 21.693], [4.111, 0.658, 21.801], [6.072, 2.478, 18.293], [8.921, 4.046, 19.585], [1.467, 5.593, 19.846], [1.918, 1.732, 17.978], [9.502, 7.552, 23.416], [8.934, 7.457, 19.569], [3.144, 4.054, 23.592], [0.444, 7.318, 20.31], [0.438, 0.806, 20.429], [2.473, 9.122, 21.754], [7.755, 0.789, 17.99], [2.237, 3.746, 16.232], [6.353, -0.296, 16.687], [4.999, 9.391, 21.375], [0.776, 0.552, 24.489], [5.902, 6.953, 18.928], [4.13, 7.775, 19.625], [5.525, 8.556, 17.541], [2.616, 2.311, 21.815], [1.815, 2.299, 23.64], [0.775, 7.546, 24.488], [5.262, 5.123, 18.303], [8.985, 0.783, 19.672], [3.016, 3.963, 19.892], [6.688, 2.029, 16.333], [5.072, 2.36, 21.098], [1.225, 8.978, 15.959], [3.864, 2.08, 14.616], [4.918, 4.695, 15.391], [0.426, 3.92, 20.229], [6.064, 6.633, 15.234], [8.391, 0.851, 12.361], [8.86, 2.077, 14.846], [3.748, 6.922, 16.196], [7.827, 3.668, 17.818], [9.776, 9.077, 16.195], [2.823, 8.28, 15.337], [6.219, 1.124, 10.711], [10.64, 6.255, 12.366], [10.049, 3.834, 16.373], [8.846, 2.099, 16.728], [9.879, 0.512, 16.775], [8.019, 4.338, 13.061], [9.756, 5.648, 18.612], [3.166, 0.525, 20.01], [5.437, 2.924, 15.001], [9.947, 1.158, 13.44], [7.876, 9.187, 15.94], [3.526, -0.363, 16.547], [8.871, 5.698, 16.609], [0.824, 4.843, 14.364]]}, "run_times": ["melt and quench of 2 cells with the learned potential PET-MAD, 64 runs (169 atoms): 3,051 to 6,367 s each on 4 vCPUs (AMD EPYC).", "r²SCAN relaxation, 128 runs (169 atoms): 98 to 828 s each on 16 vCPUs (AMD EPYC, Intel Xeon).", "HSE06 single point, 3 runs (169 atoms): 492 to 898 s each on 16 vCPUs (AMD EPYC, Intel Xeon)."]}